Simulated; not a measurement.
{"material": "Si₀.₉₀₆₂₅Sn₀.₀₉₃₇₅/Si₀.₄₆₈₇₅Ge₀.₅₃₁₂₅ on Si₀.₇₅Ge₀.₂₅(110)", "family": "junctions of silicon, germanium and tin", "design": {"substrate": "Si0.75Ge0.25", "face": "110", "first": "Si0.90625Sn0.09375", "second": "Si0.46875Ge0.53125"}, "junction": "Si₀.₉₀₆₂₅Sn₀.₀₉₃₇₅/Si₀.₄₆₈₇₅Ge₀.₅₃₁₂₅ on Si₀.₇₅Ge₀.₂₅(110)", "substrate": "Si0.75Ge0.25", "face": "110", "method": "VASP 6.6.1, with our DFT code for larger cells. Each layer is strained to the substrate's lattice and relaxed in r²SCAN+rVV10. Its band edges are HSE06's, plus the shift that spin–orbit coupling gives the valence edge in r²SCAN. A superlattice of the two, relaxed in r²SCAN, lines them up. An alloy's conduction edge is the centre of its lowest unfolded valley. An alloy's valence edge comes from the centre of its cell's three top levels, split again by the standard three-band formula, with its parents' calculated splitting under this strain and the cell's own strength of spin–orbit coupling. For both layers, our DFT code then relaxed the small cell and several random ones of 256 atoms in r²SCAN+rVV10, under the same strain, and calculated their levels in HSE06. The random cells' mean edges take the place of the small cell's. They are lined up with that cell by the mean potential at their atoms. The two programs' energies are matched at the small cell's highest filled and lowest empty levels, and our DFT code's unfolded weights are scaled to match VASP's in the small cell. The superlattice, the spin–orbit shift and the structures that are shown are the small cell's. In each random cell, the top levels that the strain leaves within 0.1 eV of the highest are averaged and split again, and a valley's centre leaves out levels over 1 eV above its median.", "check_against_measurements": {"summary": "Against 19 measured junctions on (001), the barrier for holes missed by 0.10 eV on average, which passed narrowly. Most were measured by only one laboratory each, 17 have pure silicon as one side, and only three differ in tin, by up to 10%. The four barriers for electrons all join silicon to alloys with at most 35% germanium, so those in germanium-rich or tin alloys are unchecked, as are junctions of germanium with its tin alloys, the (110) face and the gaps.", "properties": {"barrier for holes": {"bar": "met", "least_change_taken_as_resolved": "0.2 eV"}, "barrier for electrons": {"bar": "missed, with only four measured junctions against the six needed, though those were 0.05 eV off on average", "least_change_taken_as_resolved": "0.2 eV"}}}, "limits": "The atoms are at rest and the interfaces abrupt. Each layer is taken as coherent and uniform, whether or not it could be grown so. This method's gaps are mostly too small, by up to about 0.3 eV in cubic III–V compounds, 0.5 in cubic II–VI ones and 0.9 in ZnO, so it can close a narrow gap that is really open. The random cells' standard errors are only from the scatter between them, and their edges aren't known to have converged with their size. A widely spread valley's centre is only a rough stand-in for a band edge, since real states lie below it. It depends a little on how the two programs' energies are matched, and on how far up its levels are counted. Alloys of very unlike anions can have partly localised states above their valence edge. The check against measurements was made without the larger cells, so it doesn't test that step.", "definition": "A barrier is the step in energy that a carrier meets in passing from the first layer into the second, as the mean of the superlattice's two interfaces. For electrons it is the second layer's conduction edge less the first's, and for holes the first layer's valence edge less the second's.", "barriers_eV": {"HSE06": {"electrons": 0.219, "holes": -0.207}, "HSE06 with spin–orbit coupling": {"electrons": 0.219, "holes": -0.21}}, "alignment_as_calculated": "of type II, with electrons in the first layer and holes in the second, whose edges lie 0.64 eV apart", "first_layer": {"material": "Si0.90625Sn0.09375", "cell": "one special quasirandom structure of 32 atoms, and 4 random cells of 256 for its edges", "unstrained_a_by_Vegards_law_A": 5.535, "mean_strain_in_plane_percent": -0.89, "strain_along_growth_axis_percent": 0.42, "mean_tensile_stress_in_plane_GPa": -1.6, "mean_bond_lengths_A": {"Si–Si": 2.359, "Si–Sn": 2.517, "Sn–Sn": 2.678}, "band_gap_eV": {"HSE06": 0.9, "HSE06 with spin–orbit coupling": 0.852}, "standard_errors_of_the_random_cells_mean_eV": {"valence_edge": 0.015, "conduction_edge": 0.003, "gap": 0.016}, "HSE06_valleys_above_conduction_edge_eV": {"Δ": [0.08, 0.08, 0.0], "X": [0.2, 0.2, 0.06], "L": [1.04, 1.04, 0.9, 0.9], "Γ": [1.92]}, "splitting_of_top_two_valence_bands_from_its_parents_under_this_strain_eV": 0.065, "small_cells_own_highest_level_above_the_valence_edge_eV": 0.139, "structure_before_relaxing": {"cell_A": [[7.758, 0.0, 0.0], [0.0, 10.972, 0.0], [0.0, 0.0, 7.87]], "symbols": ["Si", "Si", "Si", "Si", "Si", "Si", "Si", "Si", "Si", "Si", "Si", "Si", "Si", "Si", "Sn", "Si", "Si", "Si", "Si", "Si", "Si", "Si", "Si", "Si", "Si", "Si", "Si", "Si", "Si", "Sn", "Si", "Sn"], "positions_A": [[0.0, 0.0, 0.984], [0.0, 1.372, 2.951], [1.94, 2.743, 2.951], [1.94, 4.114, 0.984], [0.0, 0.0, 4.918], [0.0, 1.372, 6.886], [1.94, 2.743, 6.886], [1.94, 4.114, 4.918], [0.0, 5.486, 0.984], [0.0, 6.858, 2.951], [1.94, 8.229, 2.951], [1.94, 9.6, 0.984], [0.0, 5.486, 4.918], [0.0, 6.858, 6.886], [1.94, 8.229, 6.886], [1.94, 9.6, 4.918], [3.879, 0.0, 0.984], [3.879, 1.372, 2.951], [5.819, 2.743, 2.951], [5.819, 4.114, 0.984], [3.879, 0.0, 4.918], [3.879, 1.372, 6.886], [5.819, 2.743, 6.886], [5.819, 4.114, 4.918], [3.879, 5.486, 0.984], [3.879, 6.858, 2.951], [5.819, 8.229, 2.951], [5.819, 9.6, 0.984], [3.879, 5.486, 4.918], [3.879, 6.858, 6.886], [5.819, 8.229, 6.886], [5.819, 9.6, 4.918]]}, "structure_after_relaxing": {"cell_A": [[7.758, 0.0, 0.0], [0.0, 10.972, 0.0], [0.0, 0.0, 7.861]], "symbols": ["Si", "Si", "Si", "Si", "Si", "Si", "Si", "Si", "Si", "Si", "Si", "Si", "Si", "Si", "Sn", "Si", "Si", "Si", "Si", "Si", "Si", "Si", "Si", "Si", "Si", "Si", "Si", "Si", "Si", "Sn", "Si", "Sn"], "positions_A": [[-0.01, 0.056, 1.024], [-0.005, 1.42, 2.931], [1.918, 2.743, 2.93], [1.916, 4.073, 1.003], [0.088, 0.156, 4.879], [0.018, 1.399, 6.898], [1.939, 2.773, 6.896], [1.916, 4.082, 4.891], [0.002, 5.435, 1.005], [0.015, 6.827, 2.929], [1.935, 8.24, 2.939], [1.932, 9.722, 1.116], [-0.022, 5.464, 4.894], [-0.074, 6.726, 6.901], [1.835, 8.355, 6.867], [1.928, 9.734, 4.764], [3.902, 0.033, 1.004], [3.884, 1.425, 2.93], [5.837, 2.729, 2.946], [5.833, 4.059, 1.017], [3.796, 0.134, 4.892], [3.86, 1.396, 6.896], [5.816, 2.747, 6.877], [5.831, 4.06, 4.875], [3.867, 5.337, 1.118], [3.858, 6.822, 2.923], [5.818, 8.128, 2.835], [5.844, 9.616, 1.015], [3.887, 5.368, 4.772], [3.958, 6.722, 6.893], [5.941, 8.223, 7.011], [5.836, 9.603, 4.901]]}}, "second_layer": {"material": "Si0.46875Ge0.53125", "cell": "one special quasirandom structure of 32 atoms, and 4 random cells of 256 for its edges", "unstrained_a_by_Vegards_law_A": 5.548, "mean_strain_in_plane_percent": -1.12, "strain_along_growth_axis_percent": 0.3, "mean_tensile_stress_in_plane_GPa": -2.0, "mean_bond_lengths_A": {"Ge–Ge": 2.425, "Si–Ge": 2.383, "Si–Si": 2.348}, "band_gap_eV": {"HSE06": 0.912, "HSE06 with spin–orbit coupling": 0.861}, "standard_errors_of_the_random_cells_mean_eV": {"valence_edge": 0.002, "conduction_edge": 0.002, "gap": 0.003}, "HSE06_valleys_above_conduction_edge_eV": {"Δ": [0.09, 0.09, 0.0], "X": [0.23, 0.23, 0.07], "L": [0.62, 0.62, 0.44, 0.44], "Γ": [1.57]}, "splitting_of_top_two_valence_bands_from_its_parents_under_this_strain_eV": 0.074, "small_cells_own_highest_level_above_the_valence_edge_eV": -0.002, "structure_before_relaxing": {"cell_A": [[7.758, 0.0, 0.0], [0.0, 10.972, 0.0], [0.0, 0.0, 7.899]], "symbols": ["Ge", "Ge", "Ge", "Ge", "Ge", "Si", "Si", "Si", "Si", "Si", "Si", "Ge", "Si", "Ge", "Si", "Si", "Ge", "Si", "Ge", "Ge", "Ge", "Ge", "Ge", "Si", "Si", "Ge", "Ge", "Ge", "Si", "Si", "Ge", "Si"], "positions_A": [[0.0, 0.0, 0.987], [0.0, 1.372, 2.962], [1.94, 2.743, 2.962], [1.94, 4.114, 0.987], [0.0, 0.0, 4.937], [0.0, 1.372, 6.912], [1.94, 2.743, 6.912], [1.94, 4.114, 4.937], [0.0, 5.486, 0.987], [0.0, 6.858, 2.962], [1.94, 8.229, 2.962], [1.94, 9.6, 0.987], [0.0, 5.486, 4.937], [0.0, 6.858, 6.912], [1.94, 8.229, 6.912], [1.94, 9.6, 4.937], [3.879, 0.0, 0.987], [3.879, 1.372, 2.962], [5.819, 2.743, 2.962], [5.819, 4.114, 0.987], [3.879, 0.0, 4.937], [3.879, 1.372, 6.912], [5.819, 2.743, 6.912], [5.819, 4.114, 4.937], [3.879, 5.486, 0.987], [3.879, 6.858, 2.962], [5.819, 8.229, 2.962], [5.819, 9.6, 0.987], [3.879, 5.486, 4.937], [3.879, 6.858, 6.912], [5.819, 8.229, 6.912], [5.819, 9.6, 4.937]]}, "structure_after_relaxing": {"cell_A": [[7.758, 0.0, 0.0], [0.0, 10.972, 0.0], [0.0, 0.0, 7.87]], "symbols": ["Ge", "Ge", "Ge", "Ge", "Ge", "Si", "Si", "Si", "Si", "Si", "Si", "Ge", "Si", "Ge", "Si", "Si", "Ge", "Si", "Ge", "Ge", "Ge", "Ge", "Ge", "Si", "Si", "Ge", "Ge", "Ge", "Si", "Si", "Ge", "Si"], "positions_A": [[0.014, 0.028, 0.948], [0.004, 1.371, 2.965], [1.968, 2.772, 2.982], [1.938, 4.13, 0.957], [0.012, -0.029, 4.953], [0.029, 1.394, 6.868], [1.912, 2.77, 6.856], [1.938, 4.13, 4.943], [0.012, 5.522, 1.008], [0.03, 6.826, 2.966], [1.913, 8.211, 2.98], [1.94, 9.54, 0.984], [0.01, 5.471, 4.895], [0.025, 6.831, 6.873], [1.966, 8.211, 6.857], [1.94, 9.543, 4.919], [3.867, 0.029, 1.01], [3.874, 1.373, 2.967], [5.788, 2.772, 2.982], [5.818, 4.164, 0.984], [3.869, -0.029, 4.891], [3.851, 1.393, 6.869], [5.849, 2.772, 6.856], [5.818, 4.161, 4.92], [3.867, 5.522, 0.953], [3.85, 6.825, 2.966], [5.849, 8.211, 2.981], [5.819, 9.591, 0.98], [3.868, 5.471, 4.951], [3.853, 6.831, 6.872], [5.788, 8.212, 6.856], [5.819, 9.589, 4.922]]}}, "superlattice_before_relaxing": {"cell_A": [[7.758, 0.0, 0.0], [0.0, 10.972, 0.0], [0.0, 0.0, 31.461]], "symbols": ["Si", "Si", "Si", "Si", "Si", "Si", "Si", "Si", "Si", "Si", "Si", "Si", "Si", "Si", "Sn", "Si", "Si", "Si", "Si", "Si", "Si", "Si", "Si", "Si", "Si", "Si", "Si", "Si", "Si", "Sn", "Si", "Sn", "Si", "Si", "Si", "Si", "Si", "Si", "Si", "Si", "Si", "Si", "Si", "Si", "Si", "Si", "Sn", "Si", "Si", "Si", "Si", "Si", "Si", "Si", "Si", "Si", "Si", "Si", "Si", "Si", "Si", "Sn", "Si", "Sn", "Ge", "Ge", "Ge", "Ge", "Ge", "Si", "Si", "Si", "Si", "Si", "Si", "Ge", "Si", "Ge", "Si", "Si", "Ge", "Si", "Ge", "Ge", "Ge", "Ge", "Ge", "Si", "Si", "Ge", "Ge", "Ge", "Si", "Si", "Ge", "Si", "Ge", "Ge", "Ge", "Ge", "Ge", "Si", "Si", "Si", "Si", "Si", "Si", "Ge", "Si", "Ge", "Si", "Si", "Ge", "Si", "Ge", "Ge", "Ge", "Ge", "Ge", "Si", "Si", "Ge", "Ge", "Ge", "Si", "Si", "Ge", "Si"], "positions_A": [[7.749, 0.056, 1.024], [7.753, 1.42, 2.931], [1.918, 2.743, 2.93], [1.916, 4.073, 1.003], [0.088, 0.156, 4.879], [0.018, 1.399, 6.898], [1.939, 2.773, 6.896], [1.916, 4.082, 4.891], [0.002, 5.435, 1.005], [0.015, 6.827, 2.929], [1.935, 8.24, 2.939], [1.932, 9.722, 1.116], [7.736, 5.464, 4.894], [7.685, 6.726, 6.901], [1.835, 8.355, 6.867], [1.928, 9.734, 4.764], [3.902, 0.033, 1.004], [3.884, 1.425, 2.93], [5.837, 2.729, 2.946], [5.833, 4.059, 1.017], [3.796, 0.134, 4.892], [3.86, 1.396, 6.896], [5.816, 2.747, 6.877], [5.831, 4.06, 4.875], [3.867, 5.337, 1.118], [3.858, 6.822, 2.923], [5.818, 8.128, 2.835], [5.844, 9.616, 1.015], [3.887, 5.368, 4.772], [3.958, 6.722, 6.893], [5.941, 8.223, 7.011], [5.836, 9.603, 4.901], [7.749, 0.056, 8.885], [7.753, 1.42, 10.792], [1.918, 2.743, 10.791], [1.916, 4.073, 8.864], [0.088, 0.156, 12.74], [0.018, 1.399, 14.758], [1.939, 2.773, 14.757], [1.916, 4.082, 12.752], [0.002, 5.435, 8.866], [0.015, 6.827, 10.79], [1.935, 8.24, 10.8], [1.932, 9.722, 8.977], [7.736, 5.464, 12.755], [7.685, 6.726, 14.762], [1.835, 8.355, 14.728], [1.928, 9.734, 12.625], [3.902, 0.033, 8.865], [3.884, 1.425, 10.79], [5.837, 2.729, 10.807], [5.833, 4.059, 8.878], [3.796, 0.134, 12.753], [3.86, 1.396, 14.757], [5.816, 2.747, 14.738], [5.831, 4.06, 12.736], [3.867, 5.337, 8.979], [3.858, 6.822, 10.784], [5.818, 8.128, 10.696], [5.844, 9.616, 8.876], [3.887, 5.368, 12.633], [3.958, 6.722, 14.754], [5.941, 8.223, 14.872], [5.836, 9.603, 12.762], [0.014, 0.028, 16.67], [0.004, 1.371, 18.687], [1.968, 2.772, 18.703], [1.938, 4.13, 16.679], [0.012, 10.943, 20.674], [0.029, 1.394, 22.59], [1.912, 2.77, 22.578], [1.938, 4.13, 20.665], [0.012, 5.522, 16.73], [0.03, 6.826, 18.688], [1.913, 8.211, 18.702], [1.94, 9.54, 16.706], [0.01, 5.471, 20.617], [0.025, 6.831, 22.594], [1.966, 8.211, 22.579], [1.94, 9.543, 20.641], [3.867, 0.029, 16.731], [3.874, 1.373, 18.689], [5.788, 2.772, 18.704], [5.818, 4.164, 16.706], [3.869, 10.943, 20.613], [3.851, 1.393, 22.591], [5.849, 2.772, 22.578], [5.818, 4.161, 20.641], [3.867, 5.522, 16.675], [3.85, 6.825, 18.687], [5.849, 8.211, 18.703], [5.819, 9.591, 16.702], [3.868, 5.471, 20.672], [3.853, 6.831, 22.594], [5.788, 8.212, 22.578], [5.819, 9.589, 20.644], [0.014, 0.028, 24.54], [0.004, 1.371, 26.557], [1.968, 2.772, 26.573], [1.938, 4.13, 24.549], [0.012, 10.943, 28.544], [0.029, 1.394, 30.46], [1.912, 2.77, 30.447], [1.938, 4.13, 28.535], [0.012, 5.522, 24.6], [0.03, 6.826, 26.557], [1.913, 8.211, 26.572], [1.94, 9.54, 24.575], [0.01, 5.471, 28.487], [0.025, 6.831, 30.464], [1.966, 8.211, 30.449], [1.94, 9.543, 28.51], [3.867, 0.029, 24.601], [3.874, 1.373, 26.558], [5.788, 2.772, 26.573], [5.818, 4.164, 24.575], [3.869, 10.943, 28.483], [3.851, 1.393, 30.461], [5.849, 2.772, 30.447], [5.818, 4.161, 28.511], [3.867, 5.522, 24.545], [3.85, 6.825, 26.557], [5.849, 8.211, 26.573], [5.819, 9.591, 24.571], [3.868, 5.471, 28.542], [3.853, 6.831, 30.464], [5.788, 8.212, 30.447], [5.819, 9.589, 28.514]]}, "superlattice_after_relaxing": {"cell_A": [[7.758, 0.0, 0.0], [0.0, 10.972, 0.0], [0.0, 0.0, 31.461]], "symbols": ["Si", "Si", "Si", "Si", "Si", "Si", "Si", "Si", "Si", "Si", "Si", "Si", "Si", "Si", "Sn", "Si", "Si", "Si", "Si", "Si", "Si", "Si", "Si", "Si", "Si", "Si", "Si", "Si", "Si", "Sn", "Si", "Sn", "Si", "Si", "Si", "Si", "Si", "Si", "Si", "Si", "Si", "Si", "Si", "Si", "Si", "Si", "Sn", "Si", "Si", "Si", "Si", "Si", "Si", "Si", "Si", "Si", "Si", "Si", "Si", "Si", "Si", "Sn", "Si", "Sn", "Ge", "Ge", "Ge", "Ge", "Ge", "Si", "Si", "Si", "Si", "Si", "Si", "Ge", "Si", "Ge", "Si", "Si", "Ge", "Si", "Ge", "Ge", "Ge", "Ge", "Ge", "Si", "Si", "Ge", "Ge", "Ge", "Si", "Si", "Ge", "Si", "Ge", "Ge", "Ge", "Ge", "Ge", "Si", "Si", "Si", "Si", "Si", "Si", "Ge", "Si", "Ge", "Si", "Si", "Ge", "Si", "Ge", "Ge", "Ge", "Ge", "Ge", "Si", "Si", "Ge", "Ge", "Ge", "Si", "Si", "Ge", "Si"], "positions_A": [[7.767, -0.027, 0.998], [7.767, 1.426, 2.856], [1.928, 2.773, 2.893], [1.939, 4.118, 0.971], [0.085, 0.193, 4.828], [0.018, 1.409, 6.858], [1.94, 2.78, 6.864], [1.913, 4.083, 4.864], [0.02, 5.469, 1.015], [0.02, 6.831, 2.937], [1.934, 8.236, 2.895], [1.942, 9.579, 0.962], [7.729, 5.456, 4.878], [7.68, 6.732, 6.871], [1.831, 8.362, 6.797], [1.92, 9.763, 4.698], [3.867, -0.025, 1.048], [3.865, 1.426, 2.917], [5.825, 2.739, 2.884], [5.814, 4.165, 1.017], [3.794, 0.148, 4.876], [3.858, 1.403, 6.874], [5.814, 2.75, 6.846], [5.833, 4.039, 4.838], [3.854, 5.485, 0.944], [3.851, 6.827, 2.867], [5.818, 8.12, 2.805], [5.813, 9.607, 0.991], [3.891, 5.351, 4.703], [3.96, 6.73, 6.819], [5.941, 8.236, 6.963], [5.84, 9.624, 4.853], [7.75, 0.056, 8.832], [7.754, 1.425, 10.733], [1.92, 2.748, 10.74], [1.918, 4.088, 8.823], [0.089, 0.163, 12.68], [0.028, 1.442, 14.664], [1.944, 2.801, 14.679], [1.919, 4.101, 12.686], [0.001, 5.446, 8.836], [0.013, 6.841, 10.754], [1.935, 8.248, 10.759], [1.931, 9.718, 8.923], [7.736, 5.469, 12.707], [7.69, 6.713, 14.724], [1.833, 8.343, 14.695], [1.926, 9.738, 12.593], [3.898, 0.033, 8.826], [3.883, 1.426, 10.742], [5.835, 2.732, 10.751], [5.83, 4.074, 8.834], [3.794, 0.135, 12.701], [3.855, 1.431, 14.669], [5.817, 2.754, 14.653], [5.831, 4.073, 12.669], [3.868, 5.359, 8.925], [3.861, 6.838, 10.741], [5.818, 8.143, 10.661], [5.842, 9.622, 8.834], [3.889, 5.379, 12.589], [3.955, 6.712, 14.732], [5.945, 8.194, 14.83], [5.838, 9.609, 12.738], [-0.006, 0.118, 16.693], [-0.013, 1.365, 18.763], [1.96, 2.735, 18.74], [1.917, 4.083, 16.712], [0.016, 10.907, 20.724], [0.031, 1.383, 22.626], [1.912, 2.764, 22.607], [1.943, 4.124, 20.69], [-0.006, 5.482, 16.721], [0.026, 6.817, 18.68], [1.913, 8.209, 18.753], [1.931, 9.683, 16.872], [0.02, 5.477, 20.633], [0.03, 6.824, 22.626], [1.97, 8.204, 22.646], [1.947, 9.512, 20.704], [3.907, 0.083, 16.68], [3.897, 1.368, 18.695], [5.8, 2.765, 18.77], [5.837, 4.054, 16.707], [3.868, 10.927, 20.624], [3.852, 1.385, 22.609], [5.853, 2.769, 22.607], [5.818, 4.183, 20.682], [3.881, 5.376, 16.853], [3.858, 6.819, 18.751], [5.854, 8.217, 18.736], [5.854, 9.6, 16.729], [3.863, 5.481, 20.74], [3.85, 6.823, 22.663], [5.786, 8.199, 22.624], [5.817, 9.571, 20.691], [0.013, 0.029, 24.589], [0.003, 1.371, 26.611], [1.967, 2.771, 26.624], [1.938, 4.116, 24.587], [0.008, 10.942, 28.597], [0.02, 1.355, 30.551], [1.91, 2.743, 30.525], [1.936, 4.112, 28.602], [0.013, 5.511, 24.632], [0.032, 6.81, 26.595], [1.911, 8.202, 26.616], [1.939, 9.54, 24.63], [0.011, 5.466, 28.536], [0.021, 6.84, 30.507], [1.965, 8.231, 30.489], [1.938, 9.541, 28.544], [3.868, 0.03, 24.638], [3.874, 1.373, 26.603], [5.788, 2.771, 26.628], [5.82, 4.152, 24.618], [3.869, 10.943, 28.529], [3.857, 1.357, 30.546], [5.848, 2.767, 30.532], [5.818, 4.15, 28.577], [3.866, 5.506, 24.597], [3.846, 6.811, 26.601], [5.849, 8.198, 26.611], [5.82, 9.585, 24.614], [3.865, 5.463, 28.586], [3.853, 6.84, 30.488], [5.785, 8.241, 30.494], [5.819, 9.585, 28.542]]}, "run_times": ["r²SCAN+rVV10 relaxation of the 32-atom cell in our DFT code, 2 runs (32 atoms): 9 to 13 s each on 16 vCPUs (AMD EPYC).", "HSE06 levels of the 32-atom cell in our DFT code, 2 runs (32 atoms): 13 to 25 s each on 16 vCPUs (AMD EPYC).", "r²SCAN+rVV10 relaxation of a random cell of 256 atoms in our DFT code, 8 runs (256 atoms): 81 to 194 s each on 32 vCPUs (AMD EPYC, Intel Xeon).", "HSE06 levels of a random cell of 256 atoms in our DFT code, 4 runs (256 atoms): 16 to 19 s each on one H200.", "HSE06 levels of a random cell of 256 atoms in our DFT code, 4 runs (256 atoms): 19 to 20 s each on one H100."]}